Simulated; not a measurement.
{"material": "amorphous Ta₀.₅Ti₀.₅O₁.₆₄N₀.₄₁ on GaN", "family": "amorphous insulators on GaN and silicon carbide", "design": {"channel": "GaN", "host": "Ti", "guest": "Ta", "share": 0.5, "nitrogen": 0.2}, "what": "one periodic stack of amorphous Ta₀.₅Ti₀.₅O₁.₆₄N₀.₄₁ and GaN(0001), with two interfaces", "formula": "Ga120Ta18Ti18H18N136O66", "method": "Quenched from the melt with the learned potential PET-MAD, and partly relaxed in r²SCAN with the channel's inner planes held. The barriers use this stack's line-up, HSE06 edges for the channel, and dielectric-dependent PBE0 edges for the vibrating glass. The channel is two mirrored halves, whose backs are capped with hydrogen and face each other across a gap.", "check_against_measurements": {"summary": "Barriers for holes were compared with 18 photoemission values from three groups, mostly of simple oxides on GaN. A change of insulator within one group's values was 0.63 eV off, against 1.03 eV for predicting no change, but among the metal oxides alone it was hardly better than predicting no change. Barriers for electrons failed the same check (1.6 eV off, no better than no change), and oxynitrides, the interface's own dipole and the other properties are unchecked.", "properties": {"barrier for holes": {"bar": "missed, with an error in a change of 0.63 eV, where 0.5 was allowed and predicting no change gives 1.03", "least_change_taken_as_resolved": "0.65 eV"}}, "failed": {"barrier for electrons": "an error in a change of 1.63 eV, against a bar of 0.50 and 1.60 for predicting no change"}}, "known_limit": "Against 12 measured cases on GaN and SiC, ten of this method's conduction edges were within about 0.8 eV, as often high as low. MgO's was about 3 eV too low, and that of an oxide of Al and Ti 1.5 eV too high. So a change in the barrier for electrons between insulators was no better than predicting none.", "caveats": ["By our own rule, a cell is partly crystallised if its cations' strongest Bragg peak is over half a perfect crystal's. Glassy ones have 0.15 to 0.4 of it, and some lie between.", "The hybrid's gaps of these glasses can miss those of real films by about 2 eV either way. Silica's is 9.9 eV against a measured 8.9 (Afanas'ev and Stesmans, 2000), and MgO's barriers on GaN are 2.3 eV for holes and 0.1 for electrons, against a measured 1.2 and 2.8 (Supardan and colleagues, 2019)."], "against_photoemission": "This very pair wasn't compared. In the check's Ta₂O₅ on GaN, the insulator's conduction edge over the channel's valence edge is 0.78 eV above one group's measured value, and the barrier for holes is 0.44 eV above one group's measured value. In the check's TiO₂ on GaN, the insulator's conduction edge over the channel's valence edge is 0.53 eV above one group's measured value, and the barrier for holes is 0.34 eV above one group's measured value. Nitrogen moves the valence edge, and this design may miss by another amount.", "quench_ps": 13.8, "partly_crystallised": false, "strongest_bragg_peak_of_the_cations": 0.284, "barriers_ev": {"electrons": 0.212, "holes": 0.326}, "r2scan_gap_at_one_k_point_ev": 2.07, "largest_force_left_ev_angstrom": 0.054, "structure_from_learned_potential": {"lattice_angstrom": [[9.567, 5.524, 0.0], [-9.567, 5.524, 0.0], [0.0, 0.0, 46.144]], "sites_fractional": [["Ga", 0.9991, 0.5019, 0.6082], ["Ga", 0.1616, 0.8345, 0.6069], ["Ga", 0.0008, 0.0027, 0.6089], ["Ga", 0.1663, 0.3343, 0.6066], ["Ga", 0.3319, 0.6655, 0.6074], ["Ga", 0.336, 0.167, 0.6064], ["Ga", 0.4919, 0.4964, 0.6051], ["Ga", 0.6659, 0.8343, 0.6074], ["Ga", 0.4972, 0.9996, 0.6068], ["Ga", 0.6669, 0.3284, 0.6056], ["Ga", 0.8215, 0.661, 0.611], ["Ga", 0.8332, 0.1689, 0.6082], ["N", 0.1656, 0.6682, 0.5947], ["N", 0.3314, 0.9974, 0.5926], ["N", 0.168, 0.1677, 0.5941], ["N", 0.3282, 0.4995, 0.592], ["N", 0.4989, 0.8336, 0.5944], ["N", 0.5023, 0.3328, 0.5924], ["N", 0.6613, 0.6656, 0.5938], ["N", 0.8339, 0.0028, 0.5947], ["N", 0.666, 0.1629, 0.5932], ["N", 0.8323, 0.5015, 0.5948], ["N", 0.989, 0.829, 0.5955], ["N", 0.9984, 0.3342, 0.5938], ["Ga", 0.1667, 0.6668, 0.552], ["Ga", 0.3333, 0.9996, 0.5511], ["Ga", 0.1668, 0.1667, 0.5518], ["Ga", 0.3325, 0.4999, 0.5507], ["Ga", 0.5, 0.8332, 0.5518], ["Ga", 0.5003, 0.3331, 0.5509], ["Ga", 0.6668, 0.6667, 0.5518], ["Ga", 0.8338, 0.0008, 0.5521], ["Ga", 0.6669, 0.166, 0.5512], ["Ga", 0.8337, 0.5012, 0.5521], ["Ga", 0.9976, 0.8324, 0.5525], ["Ga", 0.9997, 0.3335, 0.5517], ["N", 0.0, 0.5, 0.5379], ["N", 0.1667, 0.8333, 0.5379], ["N", 0.0, 0.0, 0.5379], ["N", 0.1667, 0.3333, 0.5379], ["N", 0.3333, 0.6667, 0.5379], ["N", 0.3333, 0.1667, 0.5379], ["N", 0.5, 0.5, 0.5379], ["N", 0.6667, 0.8333, 0.5379], ["N", 0.5, 0.0, 0.5379], ["N", 0.6667, 0.3333, 0.5379], ["N", 0.8333, 0.6667, 0.5379], ["N", 0.8333, 0.1667, 0.5379], ["Ga", 0.0, 0.5, 0.4955], ["Ga", 0.1667, 0.8333, 0.4955], ["Ga", 0.0, 0.0, 0.4955], ["Ga", 0.1667, 0.3333, 0.4955], ["Ga", 0.3333, 0.6667, 0.4955], ["Ga", 0.3333, 0.1667, 0.4955], ["Ga", 0.5, 0.5, 0.4955], ["Ga", 0.6667, 0.8333, 0.4955], ["Ga", 0.5, 0.0, 0.4955], ["Ga", 0.6667, 0.3333, 0.4955], ["Ga", 0.8333, 0.6667, 0.4955], ["Ga", 0.8333, 0.1667, 0.4955], ["N", 0.1667, 0.6667, 0.4816], ["N", 0.3333, 1.0, 0.4816], ["N", 0.1667, 0.1667, 0.4816], ["N", 0.3333, 0.5, 0.4816], ["N", 0.5, 0.8333, 0.4816], ["N", 0.5, 0.3333, 0.4816], ["N", 0.6667, 0.6667, 0.4816], ["N", 0.8333, 1.0, 0.4816], ["N", 0.6667, 0.1667, 0.4816], ["N", 0.8333, 0.5, 0.4816], ["N", 0.0, 0.8333, 0.4816], ["N", 1.0, 0.3333, 0.4816], ["Ga", 0.1667, 0.6667, 0.4392], ["Ga", 0.3333, 1.0, 0.4392], ["Ga", 0.1667, 0.1667, 0.4392], ["Ga", 0.3333, 0.5, 0.4392], ["Ga", 0.5, 0.8333, 0.4392], ["Ga", 0.5, 0.3333, 0.4392], ["Ga", 0.6667, 0.6667, 0.4392], ["Ga", 0.8333, 1.0, 0.4392], ["Ga", 0.6667, 0.1667, 0.4392], ["Ga", 0.8333, 0.5, 0.4392], ["Ga", 0.0, 0.8333, 0.4392], ["Ga", 1.0, 0.3333, 0.4392], ["N", 0.0, 0.5, 0.4253], ["N", 0.1667, 0.8333, 0.4253], ["N", 0.0, 0.0, 0.4253], ["N", 0.1667, 0.3333, 0.4253], ["N", 0.3333, 0.6667, 0.4253], ["N", 0.3333, 0.1667, 0.4253], ["N", 0.5, 0.5, 0.4253], ["N", 0.6667, 0.8333, 0.4253], ["N", 0.5, 0.0, 0.4253], ["N", 0.6667, 0.3333, 0.4253], ["N", 0.8333, 0.6667, 0.4253], ["N", 0.8333, 0.1667, 0.4253], ["Ga", 0.0, 0.5, 0.3829], ["Ga", 0.1667, 0.8333, 0.3829], ["Ga", 0.0, 0.0, 0.3829], ["Ga", 0.1667, 0.3333, 0.3829], ["Ga", 0.3333, 0.6667, 0.3829], ["Ga", 0.3333, 0.1667, 0.3829], ["Ga", 0.5, 0.5, 0.3829], ["Ga", 0.6667, 0.8333, 0.3829], ["Ga", 0.5, 0.0, 0.3829], ["Ga", 0.6667, 0.3333, 0.3829], ["Ga", 0.8333, 0.6667, 0.3829], ["Ga", 0.8333, 0.1667, 0.3829], ["N", 0.1667, 0.6667, 0.369], ["N", 0.3333, 1.0, 0.369], ["N", 0.1667, 0.1667, 0.369], ["N", 0.3333, 0.5, 0.369], ["N", 0.5, 0.8333, 0.369], ["N", 0.5, 0.3333, 0.369], ["N", 0.6667, 0.6667, 0.369], ["N", 0.8333, 1.0, 0.369], ["N", 0.6667, 0.1667, 0.369], ["N", 0.8333, 0.5, 0.369], ["N", 0.0, 0.8333, 0.369], ["N", 1.0, 0.3333, 0.369], ["H", 0.3333, 1.0, 0.3469], ["H", 0.1667, 0.1667, 0.3469], ["H", 0.3333, 0.5, 0.3469], ["H", 0.5, 0.8333, 0.3469], ["H", 0.6667, 0.6667, 0.3469], ["H", 0.6667, 0.1667, 0.3469], ["H", 0.8333, 0.5, 0.3469], ["H", 0.0, 0.8333, 0.3469], ["H", 1.0, 0.3333, 0.3469], ["Ga", 0.9935, 0.5006, 0.9975], ["Ga", 0.1642, 0.8342, 0.999], ["Ga", 0.9981, 0.001, 0.0007], ["Ga", 0.1656, 0.3385, 0.0001], ["Ga", 0.3259, 0.6674, 0.0037], ["Ga", 0.3333, 0.174, 0.0004], ["Ga", 0.4965, 0.5047, 0.0006], ["Ga", 0.6654, 0.8362, 0.0011], ["Ga", 0.5003, 0.0027, 0.001], ["Ga", 0.6648, 0.3421, 0.9984], ["Ga", 0.8354, 0.6705, 0.0008], ["Ga", 0.835, 0.1705, 0.0003], ["N", 0.1561, 0.6667, 0.0145], ["N", 0.3315, 0.0035, 0.013], ["N", 0.1638, 0.17, 0.0133], ["N", 0.3307, 0.5017, 0.0153], ["N", 0.4986, 0.8353, 0.015], ["N", 0.4992, 0.3389, 0.0149], ["N", 0.6664, 0.6694, 0.0135], ["N", 0.8328, 0.0036, 0.0146], ["N", 0.667, 0.1726, 0.0122], ["N", 0.8316, 0.5019, 0.0145], ["N", 0.0024, 0.8382, 0.0146], ["N", 0.9986, 0.3375, 0.0139], ["Ga", 0.1636, 0.6662, 0.0564], ["Ga", 0.3325, 0.0002, 0.0558], ["Ga", 0.1663, 0.1673, 0.056], ["Ga", 0.3331, 0.4994, 0.0569], ["Ga", 0.5004, 0.8338, 0.0569], ["Ga", 0.5006, 0.3343, 0.0564], ["Ga", 0.6668, 0.6667, 0.0561], ["Ga", 0.8338, 0.0008, 0.0565], ["Ga", 0.6673, 0.1684, 0.0556], ["Ga", 0.8336, 0.4998, 0.056], ["Ga", 0.0008, 0.8339, 0.0564], ["Ga", 0.0001, 0.3346, 0.0559], ["N", 0.0, 0.5, 0.0702], ["N", 0.1667, 0.8333, 0.0702], ["N", 0.0, 0.0, 0.0702], ["N", 0.1667, 0.3333, 0.0702], ["N", 0.3333, 0.6667, 0.0702], ["N", 0.3333, 0.1667, 0.0702], ["N", 0.5, 0.5, 0.0702], ["N", 0.6667, 0.8333, 0.0702], ["N", 0.5, 0.0, 0.0702], ["N", 0.6667, 0.3333, 0.0702], ["N", 0.8333, 0.6667, 0.0702], ["N", 0.8333, 0.1667, 0.0702], ["Ga", 0.0, 0.5, 0.1126], ["Ga", 0.1667, 0.8333, 0.1126], ["Ga", 0.0, 0.0, 0.1126], ["Ga", 0.1667, 0.3333, 0.1126], ["Ga", 0.3333, 0.6667, 0.1126], ["Ga", 0.3333, 0.1667, 0.1126], ["Ga", 0.5, 0.5, 0.1126], ["Ga", 0.6667, 0.8333, 0.1126], ["Ga", 0.5, 0.0, 0.1126], ["Ga", 0.6667, 0.3333, 0.1126], ["Ga", 0.8333, 0.6667, 0.1126], ["Ga", 0.8333, 0.1667, 0.1126], ["N", 0.1667, 0.6667, 0.1264], ["N", 0.3333, 1.0, 0.1264], ["N", 0.1667, 0.1667, 0.1264], ["N", 0.3333, 0.5, 0.1264], ["N", 0.5, 0.8333, 0.1264], ["N", 0.5, 0.3333, 0.1264], ["N", 0.6667, 0.6667, 0.1264], ["N", 0.8333, 1.0, 0.1264], ["N", 0.6667, 0.1667, 0.1264], ["N", 0.8333, 0.5, 0.1264], ["N", 0.0, 0.8333, 0.1264], ["N", 1.0, 0.3333, 0.1264], ["Ga", 0.1667, 0.6667, 0.1689], ["Ga", 0.3333, 1.0, 0.1689], ["Ga", 0.1667, 0.1667, 0.1689], ["Ga", 0.3333, 0.5, 0.1689], ["Ga", 0.5, 0.8333, 0.1689], ["Ga", 0.5, 0.3333, 0.1689], ["Ga", 0.6667, 0.6667, 0.1689], ["Ga", 0.8333, 1.0, 0.1689], ["Ga", 0.6667, 0.1667, 0.1689], ["Ga", 0.8333, 0.5, 0.1689], ["Ga", 0.0, 0.8333, 0.1689], ["Ga", 1.0, 0.3333, 0.1689], ["N", 0.0, 0.5, 0.1827], ["N", 0.1667, 0.8333, 0.1827], ["N", 0.0, 0.0, 0.1827], ["N", 0.1667, 0.3333, 0.1827], ["N", 0.3333, 0.6667, 0.1827], ["N", 0.3333, 0.1667, 0.1827], ["N", 0.5, 0.5, 0.1827], ["N", 0.6667, 0.8333, 0.1827], ["N", 0.5, 0.0, 0.1827], ["N", 0.6667, 0.3333, 0.1827], ["N", 0.8333, 0.6667, 0.1827], ["N", 0.8333, 0.1667, 0.1827], ["Ga", 0.0, 0.5, 0.2251], ["Ga", 0.1667, 0.8333, 0.2251], ["Ga", 0.0, 0.0, 0.2251], ["Ga", 0.1667, 0.3333, 0.2251], ["Ga", 0.3333, 0.6667, 0.2251], ["Ga", 0.3333, 0.1667, 0.2251], ["Ga", 0.5, 0.5, 0.2251], ["Ga", 0.6667, 0.8333, 0.2251], ["Ga", 0.5, 0.0, 0.2251], ["Ga", 0.6667, 0.3333, 0.2251], ["Ga", 0.8333, 0.6667, 0.2251], ["Ga", 0.8333, 0.1667, 0.2251], ["N", 0.1667, 0.6667, 0.239], ["N", 0.3333, 1.0, 0.239], ["N", 0.1667, 0.1667, 0.239], ["N", 0.3333, 0.5, 0.239], ["N", 0.5, 0.8333, 0.239], ["N", 0.5, 0.3333, 0.239], ["N", 0.6667, 0.6667, 0.239], ["N", 0.8333, 1.0, 0.239], ["N", 0.6667, 0.1667, 0.239], ["N", 0.8333, 0.5, 0.239], ["N", 0.0, 0.8333, 0.239], ["N", 1.0, 0.3333, 0.239], ["H", 0.3333, 1.0, 0.2611], ["H", 0.1667, 0.1667, 0.2611], ["H", 0.3333, 0.5, 0.2611], ["H", 0.5, 0.8333, 0.2611], ["H", 0.6667, 0.6667, 0.2611], ["H", 0.6667, 0.1667, 0.2611], ["H", 0.8333, 0.5, 0.2611], ["H", 0.0, 0.8333, 0.2611], ["H", 1.0, 0.3333, 0.2611], ["O", 0.2422, 0.7591, 0.8386], ["Ta", 0.413, 0.5479, 0.7773], ["Ti", 0.8692, 0.5604, 0.8232], ["Ta", 0.3355, 0.5561, 0.9365], ["N", 0.7153, 0.5102, 0.796], ["O", 0.8529, 0.3453, 0.6988], ["O", 0.3863, 0.4333, 0.9105], ["O", 0.9279, 0.4312, 0.8317], ["O", 0.0026, 0.4938, 0.6482], ["O", 0.4188, 0.7291, 0.9166], ["Ti", 0.638, 0.1455, 0.6713], ["Ti", 0.5696, 0.4058, 0.8256], ["Ti", 0.3403, 0.0678, 0.8891], ["O", 0.1642, 0.3707, 0.9603], ["N", 0.5954, 0.6651, 0.7591], ["O", 0.0087, 0.7495, 0.8184], ["O", 0.3888, 0.1046, 0.7509], ["O", 0.6592, 0.3109, 0.6466], ["O", 0.6912, 0.8405, 0.6472], ["Ta", 0.8246, 0.18, 0.7303], ["N", 0.8771, 0.6859, 0.9609], ["O", 0.9009, 0.3461, 0.8987], ["O", 0.1689, 0.4758, 0.913], ["O", 0.786, 0.8997, 0.8101], ["O", 0.513, 0.1093, 0.8676], ["Ta", 0.3862, 0.7198, 0.8423], ["O", 0.3328, 0.5686, 0.8651], ["O", 0.6988, 0.071, 0.6981], ["N", 0.7577, 0.6232, 0.6518], ["N", 0.1792, 0.4947, 0.6964], ["N", 0.6661, 0.1633, 0.7539], ["Ta", 0.3857, 0.2317, 0.7161], ["O", 0.4067, 0.3917, 0.7969], ["O", 0.4693, 0.5161, 0.9601], ["O", 0.9969, 0.3164, 0.7473], ["Ti", 0.0606, 0.0656, 0.8925], ["O", 0.8797, 0.8888, 0.9129], ["N", 0.8242, 0.4712, 0.7514], ["Ta", 0.7388, 0.6056, 0.7551], ["O", 0.5622, 0.8751, 0.8543], ["O", 0.966, 0.9983, 0.8581], ["N", 0.2175, 0.0677, 0.6972], ["O", 0.2368, 0.9918, 0.8535], ["O", 0.3549, 0.2256, 0.9622], ["O", 0.8693, 0.1682, 0.9597], ["Ti", 0.7866, 0.9253, 0.8492], ["Ta", 0.1975, 0.8954, 0.8205], ["Ta", 0.4929, 0.3592, 0.9381], ["O", 0.5491, 0.376, 0.6955], ["O", 0.775, 0.615, 0.7136], ["Ta", 0.3062, 0.9974, 0.6703], ["O", 0.4473, 0.4071, 0.8521], ["O", 0.3624, 0.8241, 0.7398], ["O", 0.3622, 0.9352, 0.7961], ["O", 0.6926, 0.0093, 0.9103], ["O", 0.7205, 0.7541, 0.8658], ["O", 0.5235, 0.2447, 0.8032], ["Ta", 0.7207, 0.744, 0.676], ["O", 0.157, 0.353, 0.647], ["Ti", 0.0011, 0.8405, 0.9373], ["N", 0.4056, 0.6591, 0.8059], ["Ti", 0.7678, 0.6338, 0.8845], ["Ti", 0.6005, 0.4326, 0.6598], ["N", 0.7387, 0.5109, 0.8517], ["Ti", 0.1564, 0.3535, 0.7251], ["O", 0.1667, 0.8701, 0.6454], ["N", 0.0079, 0.2038, 0.6994], ["O", 0.6631, 0.5156, 0.9124], ["O", 0.3105, 0.3514, 0.7009], ["O", 0.2353, 0.1949, 0.8804], ["N", 0.2997, 0.6662, 0.9641], ["Ti", 0.035, 0.0538, 0.6857], ["Ta", 0.7315, 0.8661, 0.7718], ["O", 0.1461, 0.9762, 0.9098], ["Ti", 0.6227, 0.0405, 0.8755], ["Ta", 0.0054, 0.3489, 0.6694], ["Ti", 0.3401, 0.2024, 0.7798], ["O", 0.5415, 0.3661, 0.7495], ["O", 0.2055, 0.0521, 0.7978], ["Ta", 0.8168, 0.9937, 0.9361], ["O", 0.361, 0.15, 0.6447], ["N", 0.4512, 0.4484, 0.6447], ["Ta", 0.3577, 0.5122, 0.671], ["O", 0.5313, 0.6431, 0.6907], ["O", 0.3506, 0.6406, 0.6461], ["O", 0.5866, 0.9099, 0.7754], ["N", 0.9546, 0.4644, 0.9559], ["O", 0.6877, 0.8664, 0.9617], ["N", 0.6573, 0.3862, 0.959], ["O", 0.9272, 0.6758, 0.9065], ["Ti", 0.8795, 0.5194, 0.7145], ["O", 0.2752, 0.513, 0.7504], ["O", 0.2991, 0.8205, 0.6858], ["Ti", 0.2352, 0.6922, 0.7119], ["Ti", 0.3045, 0.3868, 0.8741], ["O", 0.9834, 0.9766, 0.9606], ["Ta", 0.4669, 0.9783, 0.7624], ["Ti", 0.8268, 0.5292, 0.9393], ["O", 0.4872, 0.9794, 0.9609], ["Ti", 0.6574, 0.322, 0.7694], ["O", 0.8348, 0.2014, 0.6485], ["O", 0.4827, 0.1271, 0.6952], ["O", 0.0604, 0.6563, 0.7177], ["O", 0.8262, 0.0195, 0.7468], ["O", 0.1782, 0.8409, 0.9567], ["O", 0.1069, 0.3229, 0.8585], ["Ta", 0.006, 0.347, 0.9353], ["O", 0.9926, 0.1615, 0.9141], ["O", 0.0199, 0.0413, 0.648], ["N", 0.7934, 0.1197, 0.8544], ["O", 0.261, 0.2445, 0.749], ["Ta", 0.9362, 0.3101, 0.8605], ["O", 0.4558, 0.2207, 0.91], ["O", 0.8628, 0.7899, 0.7636], ["Ta", 0.3475, 0.8351, 0.9408], ["O", 0.8766, 0.8881, 0.6956], ["O", 0.3449, 0.9165, 0.9042], ["O", 0.5087, 0.0114, 0.6478]]}, "structure_after_r2scan": {"lattice_angstrom": [[9.567, 5.524, 0.0], [-9.567, 5.524, 0.0], [0.0, 0.0, 46.144]], "sites_fractional": [["Ga", 0.0019, 0.4991, 0.6084], ["Ga", 0.1656, 0.8323, 0.6074], ["Ga", 0.004, 0.0013, 0.6088], ["Ga", 0.1694, 0.332, 0.6066], ["Ga", 0.3358, 0.6629, 0.608], ["Ga", 0.3387, 0.164, 0.6068], ["Ga", 0.4957, 0.4931, 0.6055], ["Ga", 0.6695, 0.8323, 0.6076], ["Ga", 0.4998, 0.9972, 0.6072], ["Ga", 0.6691, 0.3261, 0.6055], ["Ga", 0.8262, 0.6601, 0.6108], ["Ga", 0.8359, 0.1671, 0.6085], ["N", 0.169, 0.6655, 0.595], ["N", 0.3343, 0.9949, 0.5927], ["N", 0.1713, 0.1659, 0.5941], ["N", 0.3321, 0.4974, 0.5924], ["N", 0.502, 0.8314, 0.5947], ["N", 0.5044, 0.3296, 0.5924], ["N", 0.6646, 0.6638, 0.5939], ["N", 0.8368, 0.0013, 0.5948], ["N", 0.6683, 0.1607, 0.5933], ["N", 0.8352, 0.4994, 0.5948], ["N", 0.994, 0.8283, 0.5956], ["N", 0.0012, 0.3319, 0.594], ["Ga", 0.1672, 0.6666, 0.5523], ["Ga", 0.3336, 0.9993, 0.5512], ["Ga", 0.1674, 0.1666, 0.5518], ["Ga", 0.333, 0.4998, 0.551], ["Ga", 0.5002, 0.833, 0.552], ["Ga", 0.5003, 0.3326, 0.5509], ["Ga", 0.6671, 0.6666, 0.5519], ["Ga", 0.8342, 0.0007, 0.5522], ["Ga", 0.6669, 0.1655, 0.5513], ["Ga", 0.8341, 0.501, 0.5522], ["Ga", 0.9984, 0.8323, 0.5526], ["Ga", 0.9999, 0.3331, 0.5519], ["N", 0.0, 0.5, 0.5379], ["N", 0.1667, 0.8333, 0.5379], ["N", 0.0, 0.0, 0.5379], ["N", 0.1667, 0.3333, 0.5379], ["N", 0.3333, 0.6667, 0.5379], ["N", 0.3333, 0.1667, 0.5379], ["N", 0.5, 0.5, 0.5379], ["N", 0.6667, 0.8333, 0.5379], ["N", 0.5, 0.0, 0.5379], ["N", 0.6667, 0.3333, 0.5379], ["N", 0.8333, 0.6667, 0.5379], ["N", 0.8333, 0.1667, 0.5379], ["Ga", 0.0, 0.5, 0.4955], ["Ga", 0.1667, 0.8333, 0.4955], ["Ga", 0.0, 0.0, 0.4955], ["Ga", 0.1667, 0.3333, 0.4955], ["Ga", 0.3333, 0.6667, 0.4955], ["Ga", 0.3333, 0.1667, 0.4955], ["Ga", 0.5, 0.5, 0.4955], ["Ga", 0.6667, 0.8333, 0.4955], ["Ga", 0.5, 0.0, 0.4955], ["Ga", 0.6667, 0.3333, 0.4955], ["Ga", 0.8333, 0.6667, 0.4955], ["Ga", 0.8333, 0.1667, 0.4955], ["N", 0.1667, 0.6667, 0.4816], ["N", 0.3333, 1.0, 0.4816], ["N", 0.1667, 0.1667, 0.4816], ["N", 0.3333, 0.5, 0.4816], ["N", 0.5, 0.8333, 0.4816], ["N", 0.5, 0.3333, 0.4816], ["N", 0.6667, 0.6667, 0.4816], ["N", 0.8333, 1.0, 0.4816], ["N", 0.6667, 0.1667, 0.4816], ["N", 0.8333, 0.5, 0.4816], ["N", 0.0, 0.8333, 0.4816], ["N", 1.0, 0.3333, 0.4816], ["Ga", 0.1667, 0.6667, 0.4392], ["Ga", 0.3333, 1.0, 0.4392], ["Ga", 0.1667, 0.1667, 0.4392], ["Ga", 0.3333, 0.5, 0.4392], ["Ga", 0.5, 0.8333, 0.4392], ["Ga", 0.5, 0.3333, 0.4392], ["Ga", 0.6667, 0.6667, 0.4392], ["Ga", 0.8333, 1.0, 0.4392], ["Ga", 0.6667, 0.1667, 0.4392], ["Ga", 0.8333, 0.5, 0.4392], ["Ga", 0.0, 0.8333, 0.4392], ["Ga", 1.0, 0.3333, 0.4392], ["N", 0.0, 0.5, 0.4253], ["N", 0.1667, 0.8333, 0.4253], ["N", 0.0, 0.0, 0.4253], ["N", 0.1667, 0.3333, 0.4253], ["N", 0.3333, 0.6667, 0.4253], ["N", 0.3333, 0.1667, 0.4253], ["N", 0.5, 0.5, 0.4253], ["N", 0.6667, 0.8333, 0.4253], ["N", 0.5, 0.0, 0.4253], ["N", 0.6667, 0.3333, 0.4253], ["N", 0.8333, 0.6667, 0.4253], ["N", 0.8333, 0.1667, 0.4253], ["Ga", 0.0, 0.5, 0.3829], ["Ga", 0.1667, 0.8333, 0.3829], ["Ga", 0.0, 0.0, 0.3829], ["Ga", 0.1667, 0.3333, 0.3829], ["Ga", 0.3333, 0.6667, 0.3829], ["Ga", 0.3333, 0.1667, 0.3829], ["Ga", 0.5, 0.5, 0.3829], ["Ga", 0.6667, 0.8333, 0.3829], ["Ga", 0.5, 0.0, 0.3829], ["Ga", 0.6667, 0.3333, 0.3829], ["Ga", 0.8333, 0.6667, 0.3829], ["Ga", 0.8333, 0.1667, 0.3829], ["N", 0.1667, 0.6667, 0.369], ["N", 0.3333, 1.0, 0.369], ["N", 0.1667, 0.1667, 0.369], ["N", 0.3333, 0.5, 0.369], ["N", 0.5, 0.8333, 0.369], ["N", 0.5, 0.3333, 0.369], ["N", 0.6667, 0.6667, 0.369], ["N", 0.8333, 1.0, 0.369], ["N", 0.6667, 0.1667, 0.369], ["N", 0.8333, 0.5, 0.369], ["N", 0.0, 0.8333, 0.369], ["N", 1.0, 0.3333, 0.369], ["H", 0.3333, 1.0, 0.3469], ["H", 0.1667, 0.1667, 0.3469], ["H", 0.3333, 0.5, 0.3469], ["H", 0.5, 0.8333, 0.3469], ["H", 0.6667, 0.6667, 0.3469], ["H", 0.6667, 0.1667, 0.3469], ["H", 0.8333, 0.5, 0.3469], ["H", 0.0, 0.8333, 0.3469], ["H", 1.0, 0.3333, 0.3469], ["Ga", 0.9936, 0.4988, 0.9976], ["Ga", 0.1652, 0.8337, 0.9992], ["Ga", 0.9986, 0.9998, 0.0008], ["Ga", 0.1659, 0.3376, 0.0], ["Ga", 0.3269, 0.6665, 0.0033], ["Ga", 0.3338, 0.1733, 0.0007], ["Ga", 0.497, 0.504, 0.0003], ["Ga", 0.6662, 0.8357, 0.0012], ["Ga", 0.5001, 0.0013, 0.0012], ["Ga", 0.6649, 0.3413, 0.9987], ["Ga", 0.8361, 0.6695, 0.0006], ["Ga", 0.8356, 0.1692, 0.0003], ["N", 0.1572, 0.6659, 0.0143], ["N", 0.3322, 0.003, 0.0131], ["N", 0.1641, 0.1693, 0.0133], ["N", 0.3313, 0.5009, 0.0151], ["N", 0.4994, 0.8347, 0.0149], ["N", 0.4994, 0.3389, 0.0149], ["N", 0.667, 0.6686, 0.0134], ["N", 0.8336, 0.0028, 0.0146], ["N", 0.6675, 0.1714, 0.0122], ["N", 0.8324, 0.5013, 0.0145], ["N", 0.0032, 0.8371, 0.0146], ["N", 0.9991, 0.3363, 0.0139], ["Ga", 0.1636, 0.666, 0.0563], ["Ga", 0.3325, 0.0001, 0.0559], ["Ga", 0.1663, 0.1673, 0.0559], ["Ga", 0.3332, 0.4994, 0.0568], ["Ga", 0.5003, 0.8336, 0.0568], ["Ga", 0.5006, 0.3344, 0.0564], ["Ga", 0.6668, 0.6664, 0.056], ["Ga", 0.8338, 0.0007, 0.0565], ["Ga", 0.6673, 0.1682, 0.0556], ["Ga", 0.8337, 0.4999, 0.056], ["Ga", 0.0008, 0.8336, 0.0564], ["Ga", 0.0002, 0.3346, 0.056], ["N", 0.0, 0.5, 0.0702], ["N", 0.1667, 0.8333, 0.0702], ["N", 0.0, 0.0, 0.0702], ["N", 0.1667, 0.3333, 0.0702], ["N", 0.3333, 0.6667, 0.0702], ["N", 0.3333, 0.1667, 0.0702], ["N", 0.5, 0.5, 0.0702], ["N", 0.6667, 0.8333, 0.0702], ["N", 0.5, 0.0, 0.0702], ["N", 0.6667, 0.3333, 0.0702], ["N", 0.8333, 0.6667, 0.0702], ["N", 0.8333, 0.1667, 0.0702], ["Ga", 0.0, 0.5, 0.1126], ["Ga", 0.1667, 0.8333, 0.1126], ["Ga", 0.0, 0.0, 0.1126], ["Ga", 0.1667, 0.3333, 0.1126], ["Ga", 0.3333, 0.6667, 0.1126], ["Ga", 0.3333, 0.1667, 0.1126], ["Ga", 0.5, 0.5, 0.1126], ["Ga", 0.6667, 0.8333, 0.1126], ["Ga", 0.5, 0.0, 0.1126], ["Ga", 0.6667, 0.3333, 0.1126], ["Ga", 0.8333, 0.6667, 0.1126], ["Ga", 0.8333, 0.1667, 0.1126], ["N", 0.1667, 0.6667, 0.1264], ["N", 0.3333, 1.0, 0.1264], ["N", 0.1667, 0.1667, 0.1264], ["N", 0.3333, 0.5, 0.1264], ["N", 0.5, 0.8333, 0.1264], ["N", 0.5, 0.3333, 0.1264], ["N", 0.6667, 0.6667, 0.1264], ["N", 0.8333, 1.0, 0.1264], ["N", 0.6667, 0.1667, 0.1264], ["N", 0.8333, 0.5, 0.1264], ["N", 0.0, 0.8333, 0.1264], ["N", 1.0, 0.3333, 0.1264], ["Ga", 0.1667, 0.6667, 0.1689], ["Ga", 0.3333, 1.0, 0.1689], ["Ga", 0.1667, 0.1667, 0.1689], ["Ga", 0.3333, 0.5, 0.1689], ["Ga", 0.5, 0.8333, 0.1689], ["Ga", 0.5, 0.3333, 0.1689], ["Ga", 0.6667, 0.6667, 0.1689], ["Ga", 0.8333, 1.0, 0.1689], ["Ga", 0.6667, 0.1667, 0.1689], ["Ga", 0.8333, 0.5, 0.1689], ["Ga", 0.0, 0.8333, 0.1689], ["Ga", 1.0, 0.3333, 0.1689], ["N", 0.0, 0.5, 0.1827], ["N", 0.1667, 0.8333, 0.1827], ["N", 0.0, 0.0, 0.1827], ["N", 0.1667, 0.3333, 0.1827], ["N", 0.3333, 0.6667, 0.1827], ["N", 0.3333, 0.1667, 0.1827], ["N", 0.5, 0.5, 0.1827], ["N", 0.6667, 0.8333, 0.1827], ["N", 0.5, 0.0, 0.1827], ["N", 0.6667, 0.3333, 0.1827], ["N", 0.8333, 0.6667, 0.1827], ["N", 0.8333, 0.1667, 0.1827], ["Ga", 0.0, 0.5, 0.2251], ["Ga", 0.1667, 0.8333, 0.2251], ["Ga", 0.0, 0.0, 0.2251], ["Ga", 0.1667, 0.3333, 0.2251], ["Ga", 0.3333, 0.6667, 0.2251], ["Ga", 0.3333, 0.1667, 0.2251], ["Ga", 0.5, 0.5, 0.2251], ["Ga", 0.6667, 0.8333, 0.2251], ["Ga", 0.5, 0.0, 0.2251], ["Ga", 0.6667, 0.3333, 0.2251], ["Ga", 0.8333, 0.6667, 0.2251], ["Ga", 0.8333, 0.1667, 0.2251], ["N", 0.1667, 0.6667, 0.239], ["N", 0.3333, 1.0, 0.239], ["N", 0.1667, 0.1667, 0.239], ["N", 0.3333, 0.5, 0.239], ["N", 0.5, 0.8333, 0.239], ["N", 0.5, 0.3333, 0.239], ["N", 0.6667, 0.6667, 0.239], ["N", 0.8333, 1.0, 0.239], ["N", 0.6667, 0.1667, 0.239], ["N", 0.8333, 0.5, 0.239], ["N", 0.0, 0.8333, 0.239], ["N", 1.0, 0.3333, 0.239], ["H", 0.3333, 1.0, 0.2611], ["H", 0.1667, 0.1667, 0.2611], ["H", 0.3333, 0.5, 0.2611], ["H", 0.5, 0.8333, 0.2611], ["H", 0.6667, 0.6667, 0.2611], ["H", 0.6667, 0.1667, 0.2611], ["H", 0.8333, 0.5, 0.2611], ["H", 0.0, 0.8333, 0.2611], ["H", 1.0, 0.3333, 0.2611], ["O", 0.2508, 0.7533, 0.8383], ["Ta", 0.419, 0.5416, 0.7764], ["Ti", 0.8786, 0.5495, 0.8222], ["Ta", 0.339, 0.5559, 0.9355], ["N", 0.7246, 0.5018, 0.7954], ["O", 0.8721, 0.3438, 0.7001], ["O", 0.3818, 0.4232, 0.9103], ["O", 0.9362, 0.4202, 0.8316], ["O", 0.0072, 0.485, 0.6481], ["O", 0.4205, 0.727, 0.9158], ["Ti", 0.6608, 0.1421, 0.6695], ["Ti", 0.5789, 0.4033, 0.8256], ["Ti", 0.3457, 0.0641, 0.8884], ["O", 0.1638, 0.3673, 0.9602], ["N", 0.6047, 0.6648, 0.7604], ["O", 0.0149, 0.738, 0.8178], ["O", 0.42, 0.1242, 0.7524], ["O", 0.6662, 0.3089, 0.6464], ["O", 0.7005, 0.8405, 0.6474], ["Ta", 0.8359, 0.1785, 0.7313], ["N", 0.8767, 0.6825, 0.9607], ["O", 0.9037, 0.3391, 0.8984], ["O", 0.1686, 0.4779, 0.9135], ["O", 0.7964, 0.8885, 0.811], ["O", 0.5156, 0.1038, 0.8671], ["Ta", 0.3914, 0.7103, 0.8421], ["O", 0.3316, 0.5562, 0.8645], ["O", 0.7091, 0.0704, 0.6992], ["N", 0.7734, 0.6271, 0.6519], ["N", 0.1906, 0.4895, 0.696], ["N", 0.6789, 0.1589, 0.7552], ["Ta", 0.3988, 0.225, 0.7153], ["O", 0.4063, 0.3845, 0.7973], ["O", 0.4707, 0.5129, 0.9597], ["O", 0.0127, 0.3091, 0.7482], ["Ti", 0.0649, 0.0641, 0.8923], ["O", 0.8804, 0.8866, 0.913], ["N", 0.8262, 0.457, 0.7519], ["Ta", 0.7399, 0.5937, 0.7546], ["O", 0.5681, 0.8649, 0.8543], ["O", 0.9685, 0.9889, 0.8587], ["N", 0.2289, 0.0634, 0.6975], ["O", 0.2345, 0.9772, 0.8535], ["O", 0.3546, 0.2218, 0.9623], ["O", 0.8694, 0.1658, 0.9598], ["Ti", 0.7888, 0.9144, 0.8497], ["Ta", 0.2028, 0.8867, 0.82], ["Ta", 0.4914, 0.3532, 0.938], ["O", 0.5645, 0.3734, 0.6957], ["O", 0.7945, 0.6108, 0.7139], ["Ta", 0.3191, 0.9909, 0.6706], ["O", 0.4595, 0.4053, 0.8526], ["O", 0.3862, 0.8244, 0.7405], ["O", 0.3703, 0.9321, 0.7962], ["O", 0.6915, 0.0059, 0.9105], ["O", 0.7211, 0.7425, 0.8665], ["O", 0.5279, 0.2415, 0.8033], ["Ta", 0.7338, 0.7457, 0.6757], ["O", 0.1683, 0.3486, 0.647], ["Ti", 0.9995, 0.8397, 0.937], ["N", 0.4088, 0.6497, 0.8054], ["Ti", 0.7682, 0.621, 0.8839], ["Ti", 0.6179, 0.4353, 0.6605], ["N", 0.748, 0.5021, 0.8511], ["Ti", 0.1693, 0.3388, 0.7266], ["O", 0.1788, 0.8587, 0.6463], ["N", 0.0229, 0.2016, 0.6995], ["O", 0.6607, 0.5032, 0.9117], ["O", 0.3263, 0.35, 0.7006], ["O", 0.2444, 0.1851, 0.8797], ["N", 0.304, 0.6645, 0.9637], ["Ti", 0.0462, 0.0488, 0.6857], ["Ta", 0.7481, 0.8621, 0.7724], ["O", 0.1456, 0.9719, 0.9102], ["Ti", 0.6235, 0.0315, 0.875], ["Ta", 0.0297, 0.3575, 0.6712], ["Ti", 0.343, 0.1992, 0.7803], ["O", 0.5537, 0.3857, 0.7494], ["O", 0.2118, 0.0474, 0.7978], ["Ta", 0.8176, 0.9923, 0.9361], ["O", 0.3646, 0.1393, 0.6446], ["N", 0.464, 0.4429, 0.645], ["Ta", 0.3718, 0.5086, 0.6711], ["O", 0.5451, 0.6389, 0.6908], ["O", 0.3624, 0.6367, 0.6465], ["O", 0.6016, 0.908, 0.7787], ["N", 0.9534, 0.4604, 0.9563], ["O", 0.6902, 0.8645, 0.9618], ["N", 0.6563, 0.3841, 0.9593], ["O", 0.9253, 0.6687, 0.9065], ["Ti", 0.8981, 0.5164, 0.7167], ["O", 0.2886, 0.5174, 0.7481], ["O", 0.3043, 0.8125, 0.6882], ["Ti", 0.2514, 0.6848, 0.7145], ["Ti", 0.3094, 0.3773, 0.8733], ["O", 0.9842, 0.9735, 0.9608], ["Ta", 0.4871, 0.9735, 0.7642], ["Ti", 0.8263, 0.525, 0.9395], ["O", 0.4843, 0.9757, 0.9612], ["Ti", 0.6503, 0.3102, 0.7684], ["O", 0.8342, 0.1928, 0.649], ["O", 0.4896, 0.1235, 0.6957], ["O", 0.0798, 0.6478, 0.7239], ["O", 0.8356, 0.0178, 0.7473], ["O", 0.1789, 0.8377, 0.9572], ["O", 0.1094, 0.3062, 0.86], ["Ta", 0.0076, 0.3451, 0.9354], ["O", 0.9956, 0.1577, 0.9147], ["O", 0.0277, 0.0346, 0.648], ["N", 0.7959, 0.1098, 0.855], ["O", 0.2634, 0.2392, 0.7485], ["Ta", 0.9412, 0.3004, 0.8608], ["O", 0.4576, 0.2111, 0.911], ["O", 0.8684, 0.7805, 0.764], ["Ta", 0.3458, 0.833, 0.9408], ["O", 0.8874, 0.8857, 0.6965], ["O", 0.3456, 0.9111, 0.9037], ["O", 0.5166, 0.0065, 0.6482]]}, "definitions": "The barrier for holes is the channel's valence edge less the insulator's, and that for electrons is the insulator's conduction edge less the channel's. By our own rule, the glass's valence edge passes over one filled level for every 20 anions, which in oxides usually puts it 0.2 to 0.7 eV under the highest, and with nitrogen can put it further. Its conduction edge passes over up to as many empty levels that are spread over fewer than ten atoms.", "run_times": ["r²SCAN and HSE06 on the channel's crystal (4 atoms): 11 s on 16 vCPUs (Intel Xeon).", "melt, quench and vibrations of the glass with PET-MAD, 6 runs (103 atoms): 1,838 to 2,485 s each on 4 vCPUs (AMD EPYC).", "r²SCAN relaxation of the glass in the DFT code, 6 runs (103 atoms): 249 to 842 s each on 16 vCPUs (AMD EPYC, Intel Xeon).", "levels of the glass in the DFT code, once with HSE06 and twice with dielectric-dependent PBE0, 6 runs (103 atoms): 284 to 391 s each on 16 vCPUs (AMD EPYC, Intel Xeon).", "melt and quench of the insulator on the channel with PET-MAD, 10 runs (286 atoms): 745 to 3,928 s each on 16 vCPUs (AMD EPYC, Intel Xeon).", "r²SCAN relaxation of the stack in the DFT code, 10 runs (376 atoms): 342 to 1,274 s each on 16 vCPUs (AMD EPYC, Intel Xeon)."]}